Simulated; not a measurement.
{"formula": "AcBr3", "space_group": "P6_3/m", "property": "Seebeck coefficient against doping and temperature", "of": {"carriers": "electrons"}, "method": {"name": "Boltzmann equation at a constant relaxation time, on HSE06's bands with spin–orbit coupling, as our own script fitted them to its levels and r²SCAN's", "program": "The DFT code and BoltzTraP2 26.3.1", "known_error": "In our only tests with gaps over 1 eV in r²SCAN, on three oxides and TiCoSb, whose gaps reach 2.2 eV, it fell short of all 14 measured coefficients, typically by a third."}, "notes": ["BoltzTraP2 interpolated the bands from 61 k-points that symmetry leaves distinct, and misses further points near the edges by about 3 meV.", "Each mass is that of one parabolic band with as many electrons and the same conductivity or Seebeck coefficient.", "The values without an axis are for grains of all orientations side by side.", "While one sign of carrier conducts, the coefficient depends on how the relaxation time changes with energy, and not on its length. The second set of values has scattering in proportion to the density of states, which in doped crystals missed measurements by more, nearly always falling short, and sometimes had the wrong sign.", "The highest power factor is sought among the dopings of 10¹⁷ to 10²¹ per cm³ that give the coefficient the carriers' own sign, and leave the Fermi level within 0.5 eV of the gap.", "Doping only moves the Fermi level in the static crystal's bands, which is crude at 10²¹ per cm³. Phonon drag and polarons are left out, and whether the crystal can be so doped or so heated isn't calculated.", "The remaining notes are on the crystal's structure and ground state.", "The gap of a halide in r²SCAN+rVV10 is typically 25 to 35% too narrow, by our tests.", "With spin–orbit coupling a gap in r²SCAN+rVV10 is usually too narrow, so it needn't be nearer the real one than the gap without."], "caution": "The crystal's structure or ground state is in some doubt; see the notes after the results.", "values": {"net_doping_per_cm3": [1e+18, 1e+19, 1e+20, 1e+21], "seebeck_coefficient_microvolt_per_K": {"300 K": [-451, -257, -96, -17], "600 K": [-542, -346, -162, -47], "900 K": [-599, -402, -212, -82]}, "seebeck_coefficient_with_scattering_by_density_of_states_microvolt_per_K": {"300 K": [-398, -208, -61, 35], "600 K": [-487, -291, -112, 32], "900 K": [-537, -340, -150, 11]}, "seebeck_coefficient_by_axis_microvolt_per_K": {"a": {"300 K": [-451, -257, -95, -2], "600 K": [-539, -342, -158, -20], "900 K": [-589, -391, -200, -44]}, "c": {"300 K": [-452, -258, -98, -38], "600 K": [-548, -352, -171, -82], "900 K": [-619, -422, -236, -127]}}, "conductivity_over_relaxation_time_1e18_per_ohm_m_s": {"300 K": [0.037, 0.37, 3.5, 20], "600 K": [0.035, 0.34, 3.3, 19], "900 K": [0.03, 0.3, 2.8, 17]}, "conductivity_over_relaxation_time_by_axis_1e18_per_ohm_m_s": {"a": {"300 K": [0.039, 0.38, 3.6, 17], "600 K": [0.035, 0.35, 3.3, 16], "900 K": [0.03, 0.3, 2.8, 14]}, "c": {"300 K": [0.035, 0.35, 3.3, 26], "600 K": [0.033, 0.33, 3.2, 25], "900 K": [0.031, 0.31, 3.0, 24]}}, "fermi_level_above_the_conduction_band_bottom_eV": {"300 K": [-0.07, -0.01, 0.1, 0.39], "600 K": [-0.2, -0.08, 0.07, 0.36], "900 K": [-0.35, -0.17, 0.03, 0.32]}, "conductivity_mass_in_electron_masses": {"300 K": [0.75, 0.76, 0.81, 1.4], "600 K": [0.81, 0.82, 0.86, 1.5], "900 K": [0.93, 0.94, 0.99, 1.6]}, "seebeck_mass_in_electron_masses": {"300 K": [0.72, 0.72, 0.74, 0.58], "600 K": [0.73, 0.73, 0.74, 0.79], "900 K": [0.76, 0.76, 0.77, 0.96]}, "highest_power_factor_over_relaxation_time_1e10_W_per_m_K2_s": {"300 K": 3.4, "600 K": 8.6, "900 K": 14}, "doping_at_that_power_factor_per_cm3": {"300 K": 5e+19, "600 K": 1e+20, "900 K": 2e+20}, "seebeck_coefficient_at_that_power_factor_microvolt_per_K": {"300 K": -137, "600 K": -146, "900 K": -154}, "gap_of_these_bands_eV": 4.94}, "structure": {"cell": {"a": 8.08, "c": 4.707}, "sites": [["Ac", "2c", "1/3", "2/3", 0.25], ["Br", "6h", 0.3826, 0.0857, 0.25]], "relaxed_in": "r²SCAN+rVV10", "starting_structure": "a measured one from the Crystallography Open Database"}, "ground_state": {"method": "r²SCAN+rVV10", "program": "dft", "energy_above_hull_meV_per_atom": 0, "magnetic_order": "none"}, "notes_on_the_results": {"notes": ["The bands are r²SCAN's, corrected by a fit to HSE06's own levels at 51 k-points. Near the edges the fit misses a point that is left out of it by about 2 meV, on average.", "The bands have a gap of 4.94 eV, against a gap of 4.39 eV in r²SCAN with spin–orbit coupling. HSE06 places f bands only roughly, so these results would be unreliable if the narrow f bands of Ac lay near a band edge, which this calculation doesn't tell.", "Within 0.3 eV of their bottom, the conduction bands have minima at Γ (one valley).", "The remaining notes are on the crystal's structure and ground state.", "Only estimates put some other structures of this formula higher, so one may still be lower. They rest partly on a stored DFT result in the DFT code's r²SCAN+D4, shifted by a fit to the scale of the DFT code's r²SCAN+rVV10, and partly on a structure that a learned potential relaxed, and DFT didn't."]}, "run_times": {"this_property": ["r²SCAN single point, 2 runs (8 atoms): 6 s (45 k-points) and 11 s (200 k-points) on 4 vCPUs (AMD EPYC).", "r²SCAN single point with band energies, 2 runs (8 atoms, 45 k-points): 9 s (bands at 10 k-points) and 15 s (bands at 57 k-points) on 4 vCPUs (AMD EPYC).", "r²SCAN+SOC single point with band energies, 3 runs (8 atoms, 45 k-points): from 31 s (bands at 25 k-points) to 76 s (bands at 48 k-points) on 16 vCPUs (Intel Xeon), summing to 2.4 min.", "r²SCAN+SOC single point with band energies (8 atoms, 45 k-points, bands at 6 k-points): 80 s on 4 vCPUs (Intel Xeon).", "Gaussian-process model of a hybrid's correction to the bands, 3 runs: 1 to 2 s each on 4 vCPUs, summing to 5 s.", "HSE06+SOC single point with band energies, 2 runs (8 atoms, 16 k-points, light settings): 19 min (bands at 25 k-points) and 23 min (bands at 20 k-points) on 32 vCPUs (Intel Xeon).", "BoltzTraP2, band interpolation and Boltzmann transport (8 atoms, 12 bands, 61 irreducible k-points): 5 s on 4 vCPUs (Intel Xeon).", "BoltzTraP2, band interpolation and search for valleys (8 atoms, 12 bands, 61 irreducible k-points): 2 s on 4 vCPUs (Intel Xeon).", "Together these used 23 vCPU-hours."]}}